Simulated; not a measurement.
{"formula": "Y2S3", "space_group": "Pnma", "property": "point defect", "of": {"defect": "Zr on Y's site", "site": ["Y", "4c", 0.0099, 0.25, 0.1869]}, "method": {"name": "HSE06 supercell at one k-point, with the atoms held where r²SCAN left them after a search in PBEsol, and corrected for its size", "program": "VASP 6.6.1, with our DFT code for the band gap and the permittivities, and pydefect 0.10.1 for the correction"}, "notes": ["Charges from +1 to −1 were calculated, in a supercell of 60 atoms whose images lie 10.5 Å apart. There, at one mean-value k-point, away from Γ, VASP relaxed eleven defect structures with PBEsol, and then, with r²SCAN, the best at each charge that the defect held. A relaxation stops, often at its first step in the second functional, once it is predicted to gain under 4 meV more in the first or 8 meV in the second, and that gain is counted. One that runs out of steps may have up to 50 meV left. The size correction (after Kumagai and Oba) uses a static permittivity of 16.5 to 18.2 by axis. Of two sites it is on the one that is lowest at a charge of +1, by 0.21 eV in PBEsol. Its other charges were started only there, and on another site its levels may differ.", "Only the nearest neighbours are listed, so longer bonds may be left out.", "A shallow level's depth isn't the hybrid's own, since the model takes its mass and permittivity from the study in r²SCAN.", "The remaining notes are on the crystal's structure and ground state.", "A real form can lie above another if it is made at high pressure or temperature. DFT can also misrank two forms, as r²SCAN puts rutile above anatase, and hcp Co above bcc."], "caution": "Some of these results are doubtful; see the notes after them.", "structure": {"cell": {"a": 10.638, "b": 3.872, "c": 10.512}, "sites": [["Y", "4c", 0.0099, 0.25, 0.1869], ["Y", "4c", 0.1916, 0.25, 0.5046], ["S", "4c", 0.1188, 0.25, 0.9445], ["S", "4c", 0.273, 0.25, 0.1949], ["S", "4c", 0.4535, 0.25, 0.8729]], "relaxed_in": "r²SCAN", "starting_structure": "a calculated one from the Materials Project"}, "values": {"host_band_gap_eV": 1.45, "stable_charges": [1, 0], "transition_levels": [{"charges": "+1/0", "above_valence_band_eV": 1.43, "below_conduction_band_eV": 0.02, "kind": "shallow donor"}]}, "ground_state": {"method": "r²SCAN", "program": "our DFT code", "energy_above_hull_meV_per_atom": 17, "magnetic_order": "none"}, "notes_on_the_results": {"notes": ["VASP then ran HSE06 on two of the defect's structures and on the perfect cell, with the atoms held. Those are the states that were stable in r²SCAN or might become so, with any other spin that lay lowest in PBEsol but that neither of the two could hold, and the hybrid hasn't tested any other charge. The valence-band top is the perfect cell's highest level, moved by r²SCAN's step from its k-point to the true top, and the gap of 1.5 eV is HSE06's by our DFT code.", "As the Fermi level rises through the gap, the defect's charge goes from +1 to 0. (+1/0) is shallow: no deeper state of its electron was found, and a hydrogen-like model with a calculated band mass of 0.47 free-electron masses binds it by roughly 0.022 eV. No negative state was found to be stable in the gap.", "Counting from the valence-band top, the study from r²SCAN's energies, in the same gap, has (+1/0) shallow, about 0.022 eV from the conduction-band bottom by a hydrogen-like model.", "At a charge of +1, it has 7 S at 2.62 to 2.74 Å, where Y had 7 S at 2.74 to 2.81 Å.", "Where Zr has a partly filled d or f shell, its levels are less sure, since its structures and spins come from semilocal functionals, and a hybrid too can misplace such a shell. At a charge of −1 the extra electrons spread widely from each of the search's usual starting structures that settled in PBEsol, whose conduction band lies too low. So four distorted starting structures were relaxed again at a k-point where that band lies 0.82 eV higher. None gave a settled structure with those electrons localised in the gap. A DX centre isn't ruled out.", "The remaining notes are on the crystal's structure and ground state.", "The crystal lies 17 meV per atom above another structure of this formula, one built by analogy with a form of Tm₂S₃, in space group Ia-3.", "Another structure of this formula, a measured one (COD 4030479) in space group P2_1/m, lies 7 meV per atom below the crystal.", "At its size, the gap in r²SCAN is typically 20 to 40% too narrow, by our tests, and can be under half the real one."], "on_the_method": {"known_error": "Twenty donors' levels were 0.13 eV from measured ones on average, but the eight deeper than 0.1 eV were 0.3 off and the worst 1.2."}}, "run_times": {"this_property": ["Our DFT code, r²SCAN single point (20 atoms, 24 k-points): 11 s on 4 vCPUs (Intel Xeon).", "Our DFT code, HSE06 single point (20 atoms, 32 k-points): 57 s on 32 vCPUs (Intel Xeon).", "Our DFT code, r²SCAN single point with band energies (20 atoms, 48 k-points, bands at 4 k-points): 18 s on 4 vCPUs (Intel Xeon).", "Our DFT code, r²SCAN DFPT Γ-point phonons, permittivity and Born charges with their ground state (20 atoms, 72 k-points, further k-points of its own for the field's response): 2.7 min on 16 vCPUs (AMD EPYC).", "pydefect, finite-size charge corrections, 11 runs: 2 to 3 s each on 4 vCPUs, summing to 23 s.", "Its runs, timed or not, include those on the perfect crystal, and the semilocal search for the defect's structures."]}}